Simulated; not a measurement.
{"formula": "Bi2Ge3O9", "space_group": "P6_3/m", "property": "the elastic constants, and the bulk, shear and Young's moduli", "method": {"name": "small strains, starting from the crystal as relaxed in vdW-DF2", "program": "VASP 6.6.1", "run_in": "vdW-DF2", "as_run": ["VASP strained the relaxed crystal, in vdW-DF2."], "in_general": "The cell is strained slightly along each independent direction, its atoms are relaxed, and the elastic constants are read from the stresses, in the ground state's own method and magnetic order. The moduli are Hill's means for a dense polycrystal at 0 K. They say how a perfect crystal gives at first, and nothing of when it yields or breaks. Our DFT code, VASP or ABINIT gives the forces and stresses, and our own scripts fit the constants to them. Outside our DFT code they also relax the atoms, and they correct VASP's stress for its cutoff."}, "notes": ["VASP strained the relaxed crystal, in vdW-DF2."], "structure": {"cell": {"a": 7.177, "c": 10.298}, "sites": [["Bi", "4f", "1/3", "2/3", 0.0223], ["Ge", "6h", 0.2902, 0.0703, 0.25], ["O", "6h", 0.0635, 0.7942, 0.25], ["O", "12i", 0.0711, 0.6458, 0.604]], "relaxed_in": "vdW-DF2", "starting_structure": "a measured one from the Crystallography Open Database"}, "values": {"bulk_modulus_in_GPa": 45, "shear_modulus_in_GPa": 28, "Young's_modulus_in_GPa": 70}, "notes_on_the_results": {"notes": ["Elastic constants in GPa (atoms relaxed under strains of about 1%, x along a and y in the plane of a and b): C₁₁ = 91.2, C₁₂ = 20.2, C₁₃ = 29.3, C₃₃ = 66.8, C₄₄ = 25.8.", "A polycrystal, by Hill's mean: bulk modulus 45.0 GPa, shear modulus 28.2 GPa, Young's modulus 70.0 GPa, Poisson's ratio 0.24."]}, "run_times": {"this_calculation": ["The learned potential PET-OMat, finite-difference Hessian to precondition DFT's relaxation, 5 runs (28 atoms): 8 to 11 s each on 4 vCPUs (Intel Xeon), summing to 47 s.", "VASP, vdW-DF2 relaxation in a fixed cell for the elastic constants, 5 runs (28 atoms, 48 k-points): from 3.5 min (2 steps) to 36 min (6 steps) on 32 vCPUs, summing to 69 min.", "Together these used 37 vCPU-hours."]}}